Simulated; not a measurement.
{"formula": "BeSiAsP", "space_group": "I2_12_12_1", "property": "point defect", "of": {"defect": "P vacancy"}, "method": {"name": "DD-RSH-CAM supercell at one k-point, with the atoms held where r²SCAN left them after a search in PBEsol, and corrected for its size", "program": "VASP 6.6.1, with our DFT code for the band gap and the permittivities, and pydefect 0.10.1 for the correction", "known_error": "Seven anion vacancies' levels were 0.2 eV from measured ones on average."}, "notes": ["Charges from +3 to −1 were calculated, in a supercell of 48 atoms whose images lie 9.8 Å apart. There, at one mean-value k-point, away from Γ, VASP relaxed twelve defect structures with PBEsol, and then, with r²SCAN, the best at each charge that the defect held. A relaxation stops, often at its first step in the second functional, once it is predicted to gain under 4 meV more in the first or 8 meV in the second, and that gain is counted. One that runs out of steps may have up to 50 meV left. The size correction (after Kumagai and Oba) uses a static permittivity of 10.1 to 10.5 by axis.", "The remaining notes are on the crystal's structure and ground state.", "The gap in r²SCAN is typically 20 to 30% too narrow, by our tests."], "caution": "Some of these results are doubtful; see the notes after them.", "structure": {"cell": {"a": 5.221, "b": 5.233, "c": 10.416}, "sites": [["Be", "4c", 0, 0.25, 0.119], ["Si", "4c", 0, 0.25, 0.6213], ["As", "4a", 0.7692, 0, 0.25], ["P", "4b", 0.25, 0.0107, 0]], "relaxed_in": "r²SCAN", "starting_structure": "a calculated one from the Open Quantum Materials Database"}, "values": {"host_band_gap_eV": 1.6, "stable_charges": [1, 0, -1], "transition_levels": [{"charges": "+1/0", "above_valence_band_eV": 0.9, "below_conduction_band_eV": 0.69}, {"charges": "0/-1", "above_valence_band_eV": 1.44, "below_conduction_band_eV": 0.15}]}, "ground_state": {"method": "r²SCAN", "program": "our DFT code", "energy_above_hull_meV_per_atom": 8, "magnetic_order": "none"}, "notes_on_the_results": {"notes": ["VASP then ran DD-RSH-CAM on three of the defect's structures and on the perfect cell, with the atoms held. Those are the states that were stable in r²SCAN or might become so, and the hybrid hasn't tested any other charge. The valence-band top is the perfect cell's highest level, moved by r²SCAN's step from its k-point to the true top, and the gap of 1.6 eV is DD-RSH-CAM's by our DFT code. DD-RSH-CAM's share of exact exchange falls from 100% at short range to 11% at long range, which is the inverse of the crystal's electronic permittivity, and is half way between at 0.4 Å.", "As the Fermi level rises through the gap, the defect's charge goes from +1 to 0, then −1. (+1/0) lies 0.90 eV above the valence-band top and 0.69 eV below the conduction-band bottom. (0/−1) lies 1.44 eV above the valence-band top and 0.15 eV below the conduction-band bottom.", "Counting from the valence-band top, the study from r²SCAN's energies, in HSE06's gap of 1.5 eV, has (+1/0) at 0.86 eV; (0/−1) at 1.44 eV. That puts (+1/0) 0.67 eV and (0/−1) 0.09 eV below HSE06's conduction-band bottom.", "At a charge of +1, its 2 nearest Be (at first 2.19 Å away) move about 0.4 Å outwards, and its 2 nearest Si (at first 2.27 Å away) move about 0.2 Å inwards. At a charge of 0, with one unpaired electron and 54% of the atoms' spin on two Si, its 2 nearest Be (at first 2.19 Å away) move about 0.3 Å outwards, and its 2 nearest Si (at first 2.27 Å away) move about 0.2 Å inwards. At a charge of −1, its 2 nearest Be (at first 2.19 Å away) move about 0.05 Å inwards, and its 2 nearest Si (at first 2.27 Å away) move about 0.3 Å inwards.", "Another form of this crystal is 5 meV per atom lower, so this one may be unstable to a distortion that this supercell can't hold."]}, "run_times": {"this_property": ["Our DFT code, r²SCAN DFPT permittivity and Born charges with their ground state (8 atoms, 144 k-points, 9×9×9 k-mesh for the density and further k-points of its own for the field's response): 28 s on 16 vCPUs (AMD EPYC).", "Our DFT code, RPA@r²SCAN dielectric matrix at one q-point with its ground state (8 atoms, 9 k-points, 1,277 empty bands, 150 eV screening cutoff): 27 s on 16 vCPUs (AMD EPYC).", "Our DFT code, DD-RSH-CAM single point (8 atoms, 5×5×5 k-mesh): 47 s on 16 vCPUs (AMD EPYC).", "Our DFT code, DD-RSH-CAM's screened stand-in single point with band energies, 2 runs (8 atoms, 5×5×5 k-mesh): 45 s (bands at 1 k-point) and 54 s (bands at 2 k-points) on 16 vCPUs (AMD EPYC).", "Our DFT code, r²SCAN single point (8 atoms, 72 k-points): 6 s on 4 vCPUs (AMD EPYC).", "Our DFT code, HSE06 single point with band energies, 2 runs (8 atoms, 5×5×5 k-mesh): 47 s (bands at 2 k-points) and 49 s (bands at 1 k-point) on 16 vCPUs (AMD EPYC).", "Our DFT code, r²SCAN single point with band energies (8 atoms, 128 k-points, bands at 4 k-points): 9 s on 4 vCPUs (AMD EPYC).", "Our DFT code, r²SCAN DFPT Γ-point phonons, permittivity and Born charges with their ground state (8 atoms, 144 k-points, 9×9×9 k-mesh for the density and further k-points of its own for the field's response): 36 s on 16 vCPUs (AMD EPYC).", "pydefect, finite-size charge corrections, 13 runs: 2 s each on 4 vCPUs (AMD EPYC), summing to 26 s.", "Its runs, timed or not, include those on the perfect crystal, and the semilocal search for the defect's structures."]}}